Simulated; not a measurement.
{"formula": "Zr8Ni3Au", "space_group": "C222", "property": "Bader charges", "method": {"name": "r²SCAN, with Bader's analysis of the density", "program": "our DFT code", "known_error": "In our tests on over 100 crystals, our DFT code's and VASP's mean charges of an element differed by 0.01 e in the median, and by about 0.3 e at most, in perchlorates, where our DFT code's match a calculation with all the electrons."}, "notes": ["Sites are numbered by element in the order of the structure's list, and are given only where an element's atoms differ by 0.05 e or more.", "A Bader charge is not an oxidation state: in a salt it's usually smaller, and in an alloy it also counts how the atoms share the space.", "Our own script averages the atoms' charges, and gives any maximum of the density on a bond between two like atoms of a non-metal or metalloid to those atoms.", "Electrons between the atoms, as in an electride, count as an atom's unless the density has a maximum there.", "The values leave out spin–orbit coupling."], "values": {"mean_charges_e": {"Zr": 0.76, "Ni": -1.4, "Au": -1.92}, "charges_of_unlike_sites_e": {"Zr1": 0.8, "Zr2": 0.72, "Zr3": 0.77, "Ni1": -1.48, "Ni2": -1.52, "Ni3": -1.2}, "mean_basin_volumes_Å3": {"Zr": 18.6, "Ni": 18.2, "Au": 24.7}}, "structure": {"cell": {"a": 5.265, "b": 9.316, "c": 9.319}, "sites": [["Zr", "4k", 0.25, 0.25, 0.5966], ["Zr", "4k", 0.25, 0.25, 0.9162], ["Zr", "8l", 0.2442, 0.4117, 0.2394], ["Ni", "2a", 0, 0, 0], ["Ni", "2b", 0, 0.5, 0], ["Ni", "2c", 0.5, 0, 0.5], ["Au", "2d", 0, 0, 0.5]], "relaxed_in": "r²SCAN", "starting_structure": "a calculated one, made by putting other elements into a structure from the Materials Project or the Crystallography Open Database and relaxing it with the learned potential PET-OMat"}, "ground_state": {"method": "r²SCAN", "program": "our DFT code", "energy_above_hull_meV_per_atom": 28, "magnetic_order": "none"}, "run_times": {"this_property": ["Our DFT code, r²SCAN single point with Bader charges (12 atoms, 384 k-points): 93 s on 4 vCPUs (AMD EPYC)."]}}